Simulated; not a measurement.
{"formula": "CaYbC2Br", "space_group": "P-1", "property": "band gap", "method": {"name": "HSE06, without phonons or spin–orbit coupling, but for the values that name the coupling", "program": "dft", "known_error": "In our tests HSE06 closed several narrow gaps, of up to 0.3 eV, and an optical one of 0.75 eV. A zero can also be false where the real crystal has a lower symmetry."}, "notes": ["The calculation keeps the crystal's symmetry, so it could miss a gap that needs orbitals or charges to order, or atoms to pair.", "The remaining notes are on the crystal's structure and ground state.", "r²SCAN binds trivalent Yb too weakly, by about 0.6 eV for each Yb atom beyond its usual error, and divalent YbCl₂ by 0.4, in our tests against measurement. It also puts Yb's filled 4f levels too high, which narrows the gap of a compound of divalent Yb or closes it."], "structure": {"cell": {"a": 4.094, "b": 6.807, "c": 7.451, "alpha": 77.08, "beta": 75.03, "gamma": 89.06}, "sites": [["Ca", "2i", 0.1652, 0.3601, 0.2895], ["Yb", "2i", 0.4893, 0.145, 0.6802], ["C", "2i", 0.0982, 0.0327, 0.545], ["C", "2i", 0.3662, 0.5228, 0.5583], ["Br", "2i", 0.2492, 0.7603, 0.9989]], "relaxed_in": "r²SCAN", "starting_structure": "a calculated one from the Open Quantum Materials Database"}, "values": {"band_gap_eV": 0.0, "band_gap_with_spin_orbit_eV": 0.0}, "ground_state": {"method": "r²SCAN", "program": "dft", "energy_above_hull_meV_per_atom": 46, "band_gap_eV": 0.0, "band_gap_with_spin_orbit_eV": 0.0, "magnetic_order": "none"}, "notes_on_the_results": {"notes": ["When HSE06 is made self-consistent with spin–orbit coupling, there is still no gap.", "The remaining notes are on the crystal's structure and ground state.", "Spin–orbit coupling takes the ground state's density of states at the Fermi level from 0.47 to 0.56 per eV per atom."]}, "run_times": {"this_property": ["HSE06 single point with band energies (10 atoms, 84 k-points, bands at 11 k-points): 3.5 min on 16 vCPUs (Intel Xeon).", "r²SCAN+SOC single point with band energies (10 atoms, 144 k-points, with a search for the band edges over many further k-points): 25 s on 16 vCPUs (Intel Xeon).", "HSE06+SOC single point with band energies (10 atoms, 84 k-points, bands at 5 k-points): 73 min on 16 vCPUs (AMD EPYC).", "Together these used 21 vCPU-hours."]}}